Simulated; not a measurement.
{"formula": "Cr2SnV3(PO4)6", "space_group": "P1", "property": "relaxed structure and formation energy", "method": {"name": "r²SCAN+U (U = 1 eV on Cr and 1 eV on V)", "program": "dft", "known_error": "On oxides and halides with a U in our tests, it missed measured formation enthalpies by 0.03 eV per atom and volumes by 1% on average. Its competing phases and elements may have used any of our builds. Put on one zero, their energies agreed within 0.13 meV per atom in nine of ten, but about one magnetic run in fifty ended in another state."}, "notes": ["A learned potential took the relaxation's first steps, and DFT finished it. No distortion of lower symmetry was looked for, except any that an order of spins or orbitals brings, so the crystal may be unstable against one.", "The values with spin–orbit coupling rest on a further run, with no atom moved and the spins started along c. All the others leave it out.", "The hull is built from a list of measured and predicted phases of these elements, in the same method. Most of those were relaxed by a learned potential and then loosely by DFT, which in a few left the potential's cell as it was.", "The energies of the metals with a U, and of O₂, F₂ and Cl₂, each have a shift that is fitted to measured formation enthalpies.", "The states at the Fermi level are averaged over about 0.1 eV.", "A label such as Cr1 counts that element's sites, in the structure's order.", "r²SCAN+U can choose the wrong magnetic order, or give one to a crystal that really has none.", "With a U, an order of the d orbitals can distort a crystal far more than it really does."], "caution": "Some of these results are doubtful; see the notes after them.", "values": {"formation_energy_eV_per_atom": -2.415, "energy_above_hull_meV_per_atom": 67, "band_gap_eV": 0.0, "states_at_fermi_level_per_eV_per_atom": 0.27, "unenhanced_sommerfeld_coefficient_mJ_per_K2_per_mol_of_atoms": 0.62, "density_g_per_cm3": 3.57, "volume_Å3_per_atom": 12.21, "magnetic_order": "ferrimagnetic", "kind_of_order_is_decided_in_this_method": false, "net_moment_μB_per_formula_unit": 9.0, "formation_energy_with_spin_orbit_eV_per_atom": -2.415, "band_gap_with_spin_orbit_eV": 0.0, "states_at_fermi_level_with_spin_orbit_per_eV_per_atom": 0.27, "dimensions_of_bonding": 3, "is_polar": true, "nearest_neighbours_Å": {"P–O": 1.5, "V–O": 1.92, "Sn–O": 1.97, "Cr–O": 2.06}, "neighbours": {"Cr1": "6 O at 2.06 to 2.34 Å", "Cr2": "6 O at 2.07 to 2.21 Å", "Sn": "6 O at 1.97 to 2.11 Å [SnO₆ octahedron, angles 76 to 102°]", "V1, V2 and V3": "6 O at 1.92 to 2.11 Å [VO₆ octahedron, angles 74 to 100°]", "P1, P2, P3, P4, P5 and P6": "4 O at 1.50 to 1.58 Å", "O1, O16 and O20": "1 P at 1.52 to 1.53 Å and 1 Sn at 1.97 to 1.98 Å (P–O–Sn 146 to 151°)", "O2, O6, O7, O10, O11, O14, O15, O19 and O22": "1 P at 1.54 to 1.57 Å, 1 Cr at 2.06 to 2.25 Å and 1 V at 1.98 to 2.11 Å", "O3, O18 and O23": "1 P at 1.56 to 1.58 Å, 1 Sn at 2.04 to 2.11 Å and 1 Cr at 2.14 to 2.34 Å", "O4, O5, O8, O9, O12, O13, O17, O21 and O24": "1 P at 1.50 to 1.51 Å and 1 V at 1.92 to 1.99 Å (P–O–V 149 to 159°)"}, "shortest_distances_of_other_pairs_Å": {"Cr–V": 2.87, "Cr–Sn": 3.03}, "lowest_mixture_of_other_formulas": [{"formula": "VPO4", "space_group": "Cmcm", "share_of_atoms": 0.5, "formation_energy_eV_per_atom": -2.574, "structure_is_from": "the Materials Project"}, {"formula": "CrPO4", "space_group": "Imma", "share_of_atoms": 0.333, "formation_energy_eV_per_atom": -2.47, "structure_is_from": "the Materials Project"}, {"formula": "SnPO4", "space_group": "P2_1/c", "share_of_atoms": 0.167, "formation_energy_eV_per_atom": -2.233, "structure_is_by_analogy": true}], "energy_above_that_mixture_meV_per_atom": 67}, "structure": {"cell": {"a": 8.409, "b": 8.421, "c": 8.592, "alpha": 118.98, "beta": 91.31, "gamma": 118.79}, "sites": [["Cr", "1a", 0, 0, 0], ["Cr", "1a", 0.497, 0.0078, 0.5054], ["Sn", "1a", 0.8538, 0.2936, 0.1485], ["V", "1a", 0.1395, 0.7228, 0.8629], ["V", "1a", 0.3503, 0.291, 0.6468], ["V", "1a", 0.6432, 0.7251, 0.3622], ["P", "1a", 0.045, 0.8069, 0.2558], ["P", "1a", 0.2536, 0.5229, 0.4702], ["P", "1a", 0.4487, 0.2133, 0.9572], ["P", "1a", 0.5402, 0.7972, 0.0478], ["P", "1a", 0.7421, 0.4946, 0.5448], ["P", "1a", 0.9522, 0.2142, 0.7536], ["O", "1a", 0.0068, 0.5834, 0.1853], ["O", "1a", 0.058, 0.8468, 0.0974], ["O", "1a", 0.0963, 0.3396, 0.2704], ["O", "1a", 0.1032, 0.1804, 0.6834], ["O", "1a", 0.185, 0.6342, 0.6194], ["O", "1a", 0.245, 0.9742, 0.414], ["O", "1a", 0.2488, 0.0372, 0.9386], ["O", "1a", 0.3223, 0.4049, 0.5089], ["O", "1a", 0.3894, 0.8363, 0.0128], ["O", "1a", 0.4119, 0.7042, 0.4494], ["O", "1a", 0.4344, 0.175, 0.7591], ["O", "1a", 0.4993, 0.5795, 0.8951], ["O", "1a", 0.4998, 0.4341, 0.1148], ["O", "1a", 0.5578, 0.8391, 0.2479], ["O", "1a", 0.5829, 0.3116, 0.5616], ["O", "1a", 0.6011, 0.1707, 0.9854], ["O", "1a", 0.6769, 0.6096, 0.4981], ["O", "1a", 0.7463, 0.9741, 0.0676], ["O", "1a", 0.7503, 0.0443, 0.5969], ["O", "1a", 0.8059, 0.3725, 0.3919], ["O", "1a", 0.89, 0.8308, 0.3254], ["O", "1a", 0.9017, 0.6719, 0.7383], ["O", "1a", 0.9383, 0.1687, 0.9126], ["O", "1a", 0.9971, 0.439, 0.8283]], "relaxed_in": "r²SCAN+U (U = 1 eV on Cr and 1 eV on V)", "before_relaxation": {"source": "a calculated one from the Materials Project", "space_group": "R3", "cell": {"a": 8.675, "c": 21.207}, "sites": [["Cr", "3a", 0, 0, 0], ["Cr", "3a", 0, 0, 0.4968], ["Sn", "3a", 0, 0, 0.6439], ["V", "3a", 0, 0, 0.1431], ["V", "3a", 0, 0, 0.3558], ["V", "3a", 0, 0, 0.8568], ["P", "9b", 0.0004, 0.2972, 0.7509], ["P", "9b", 0.0444, 0.6704, 0.9159], ["O", "9b", 0.001, 0.8041, 0.3095], ["O", "9b", 0.0017, 0.2064, 0.688], ["O", "9b", 0.0145, 0.1802, 0.4224], ["O", "9b", 0.0181, 0.8356, 0.9223], ["O", "9b", 0.1386, 0.4708, 0.4755], ["O", "9b", 0.1407, 0.6711, 0.8559], ["O", "9b", 0.168, 0.4868, 0.7446], ["O", "9b", 0.1678, 0.6859, 0.2415]]}}, "notes_on_the_results": {"notes": ["The crystal's relaxation began in space group R3 with 36 atoms in the primitive cell, and didn't keep that symmetry.", "Through its 6 O, Cr1 shares faces with 1 Sn and 1 V, and corners with 6 P. Through its 6 O, Cr2 shares faces with 2 V, and corners with 6 P. Through its 6 O, Sn shares a face with 1 Cr, and corners with 6 P. Through its 6 O, each V shares a face with 1 Cr, and corners with 6 P. Through its 4 O, each P shares corners with 2 Cr, 1 Sn and 3 V.", "The formation energy is relative to Cr's fitted energy, grey Sn, V's fitted energy, black P (measured enthalpies usually start from red P or else from white P, which lies higher) and O₂'s fitted energy.", "No other structure of this formula was found to lie lower.", "The magnetic order is undecided, since the lowest states are too close to rank with confidence.", "Occupations of the d shells' natural orbitals, out of 1 for each spin, with U = 1 eV on Cr and 1 eV on V: Cr2, majority 0.98 × 3, 0.50, 0.26 and minority 0.18, 0.14, 0.05 × 2, 0.04; Cr1, majority 0.98 × 3, 0.81, 0.21 and minority 0.14, 0.10, 0.04 × 2, 0.03; V2, majority 0.99, 0.95, 0.24, 0.20, 0.15 and minority 0.21, 0.18, 0.11, 0.07 × 2; V1, majority 0.99, 0.98, 0.23, 0.20, 0.14 and minority 0.20, 0.18, 0.10, 0.07 × 2. Other sites are left out.", "The electrons with a U may settle in several states, and this is the lowest that a search found in this cell. The orbitals with a U have less symmetry than the starting structure, and the atoms were free to follow.", "Any gap is under 0.05 eV. Its Fermi level lies less than 0.1 eV above a gap of about 0.5 eV, with 1 electron between them for every 36 atoms, and less than 0.1 eV below a gap of about 0.6 eV, with 1 hole between them for every 36 atoms.", "The crystal comes out as a metal with its U, which suits insulators: a U favours moments, and an order of charges or orbitals that would open a gap can be missed."]}, "run_times": {"relaxation_and_ground_state": ["The learned potential PET-OMat, first guess at the structure, which DFT may not use (36 atoms): 12 s on 4 vCPUs (AMD EPYC).", "r²SCAN+U single point, 5 runs (36 atoms, 3×3×3 k-mesh, spin-polarised): 48 s to 11 min each on 16 vCPUs (AMD EPYC), summing to 37 min.", "r²SCAN+U search for the lowest filling of the orbitals, 3 runs (36 atoms, spin-polarised, light settings): from 7.0 min (8 k-points) to 28 min (9 k-points) on 4 vCPUs (AMD EPYC), summing to 52 min.", "r²SCAN+U single point, 56 runs (spin-polarised): from 17 s (36 atoms, 3×3×3 k-mesh, light settings) to 12 min (36 atoms, 6×6×6 k-mesh) on 16 vCPUs, summing to 2.3 h.", "r²SCAN+U relaxation, 7 runs (spin-polarised): from 8.5 min (36 atoms, 5×5×5 k-mesh, 10 steps) to 17 min (36 atoms, 98 k-points, 20 steps) on 16 vCPUs (AMD EPYC), summing to 80 min.", "r²SCAN+U single point with band energies, 2 runs (36 atoms, 6×6×6 k-mesh, spin-polarised): 4.4 min (bands at 53 k-points) and 6.5 min (bands at 262 k-points) on 16 vCPUs (AMD EPYC).", "r²SCAN+U single point with density of states (36 atoms, 48 k-points, 384-point k-mesh for the density of states, spin-polarised): 7.3 min on 16 vCPUs (AMD EPYC).", "r²SCAN+U+SOC single point with density of states (36 atoms, 48 k-points, 384-point k-mesh for the density of states): 76 min on 16 vCPUs (AMD EPYC).", "Together these used 96 vCPU-hours."]}}